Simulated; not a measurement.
{"film": "amorphous InGaZnO₄", "defect": "an oxygen vacancy", "method": "Plane-wave PAW DFT in VASP 6.6.1, with the potentials In_d, Ga_d_GW, Zn, O and H, at 450 eV, in a periodic amorphous cell of about 72 metal atoms, made self-consistent at the one k-point (¼, ¼, ¼). Each run begins with a rough one in PBEsol, which in a charged cell gives a BRMIX warning, as it starts from neutral atoms. Every run is a single point at a structure that r²SCAN relaxed in our DFT code, in a cell that a learned potential had quenched. A defect's structure is a minimum from a search about one site. It needn't be the lowest there, nor its charge the stable one. The cell has one defect for about 100 O, and a uniform background cancels any charge. Its O are matched to the perfect film's by the least movement, which also names any vacant site, and a distance from the defect is from the nearest of that site and its H. r²SCAN and LAK are meta-GGAs, and HSE06 is a screened hybrid. A shift is a core electron's binding energy, as XPS sees it, less its element's mean in the perfect cell. An initial-state shift has no hole, and is that of the depth of r²SCAN's 1s level, for the metals too. A shift with the hole comes from the cost in total energy of taking an electron from one atom's O 1s, In 3d, Ga 2p or Zn 2p shell and out of the cell, while the valence electrons relax, without spin, and the atoms and the other core electrons are held. That cost less the 1s level's depth is set against its mean over eight O, or two atoms of that metal, drawn at random from the perfect cell, and the difference is added to the initial-state shift. A defect's cell is aligned with the perfect one on the levels of the half of the atoms that lie furthest from the defect. The atoms described are any hydroxyl's O, the nearest metal to any H on metal and, where electrons are trapped, the nearby metal or pair of metals whose spheres gain most s electrons in r²SCAN. Beside an H, those must also match the metals that hold the electrons in our DFT code. If that leaves no O or no metal, the most changed one is added, which is that within 4 Å whose 1s level the defect moves most, up or down. In, Ga and Zn count as bonded to O within 2.65, 2.35 and 2.5 Å, and to H within 2.45, 2.2 and 2.25, and H to O within 1.3.", "film's_making": "The film is modelled by 8 cubic, periodic and stoichiometric cells of 168 atoms, with no surface and no hydrogen of their own. A learned potential cooled each from a melt, at 10 K/ps from 1,900 to 700 K, at no pressure. r²SCAN relaxed the cells to zero pressure, though a cube keeps a shear stress of about 1 GPa, and aged them: it put a vacancy (neutral, and +2) or a proton at each O, or a hydride beside each metal atom, relaxed, undid that and relaxed again, and kept any form that was over 0.04 eV lower with no O–O or metal–metal bond. A wider search can still find lower ones. A sputtered or ALD film isn't made so, and its structure may differ.", "known_errors": "An initial-state shift can have the wrong sign beside a defect: in our first 450 or so defects, r²SCAN's hole added 0.4 to 1.0 eV at a hydroxyl, and took 0.3 to 1.0 eV from a metal with trapped electrons, 0.2 ± 0.1 from a hydride's metal and 0.1 ± 0.2 from an O beside a vacancy. Beside a charged defect that was alone, with no free carriers, the shifts would be roughly 0.2 eV higher for each positive charge and lower for each negative one, which can be 100% of them, and that isn't added. The few drawn atoms leave the zero of the shifts with a hole unsure by about 0.04 eV, or 8% of a shift of 0.5 eV. In five defects' cells, a cutoff of 600 eV or four k-points moved r²SCAN's shifts by at most 0.01 eV, or 2% of their mean size. Between gases, such shifts were within about 5% of those of PySCF with all electrons, though each metal had only two or three gases. No larger cell was tried, and no second code has repeated a film.", "lab_check": "Against hydroxyls' measured O 1s shifts in eight crystalline hydroxides and oxyhydroxides, r²SCAN's were 14% (0.16 eV) off on average, mostly too small, which passes our bar of 25%. LAK's and HSE06's were 12% off. In amorphous InGaZnO₄, ZnGa₂O₄ and ZnAl₂O₄, seven separations of O 1s from a metal's line, less the same in that metal's own oxide, were 92% (0.23 eV) off in r²SCAN, which misses that bar, though the sources themselves scatter by 0.1 to 0.3 eV. The shifts of metal–metal bonds in GaSe and InSe had the right sign and were 33% too small, but are too few for a test. No shift at a vacancy or a hydride was checked.", "series": "XPS shifts: oxygen vacancies in amorphous InGaZnO₄", "cell": {"name": "cell 7, site 114", "atoms_with_no_defect": "In24 Ga24 Zn24 O96", "side_Å": 12.85, "film's_density_g/cm³": 5.84}, "charge": "+2", "metals_about_the_vacant_site_in_the_perfect_film": "GaZn3", "atoms_within_4_Å_of_the_defect_or_described_below,_by_their_numbers_in_this_cell,_xyz_in_Å": "the vacant site: 0.00 0.00 0.00; O 155: -0.79 -1.46 -0.33; Zn 69: -1.96 -0.15 0.60; O 93: 1.78 -0.34 1.00; Zn 68: 0.97 1.54 0.97; Ga 46: 0.62 -1.76 0.90; Zn 60: 0.89 0.47 -2.09; O 156: 1.05 1.92 -0.88; O 117: -1.18 1.61 1.52; Ga 34: -0.68 -2.23 -2.04; O 91: 0.82 -1.34 -2.72; O 89: -3.01 0.60 -0.84; O 118: -0.05 -2.06 2.55; Ga 39: 3.51 -0.31 0.15; Zn 71: 1.98 -2.48 -1.53; Zn 64: -2.12 1.82 -2.18; O 100: 1.37 -3.27 0.16; O 124: -0.87 0.92 -3.37; O 135: -2.76 -1.67 1.77; O 78: 3.28 -0.94 -1.57; O 82: 1.98 2.84 1.95; O 134: -1.65 3.42 -1.15", "about_this_form": ["The perfect film here is a lower form of the cell, to which the search for this defect led, though the drawn atoms are the first form's."], "atoms": [{"line": "O 1s of atom 117", "is": "the most changed O within 4 Å", "neighbours_(and_how_many_O_each_metal_has)": "Ga at 1.90 Å (4 O), Zn at 2.14 Å (4 O), In at 2.18 Å (4 O), Zn at 2.22 Å (4 O)", "from_the_defect_Å": 2.51, "in_the_perfect_film": "Ga at 1.83 Å (4 O), Zn at 2.00 Å (4 O), In at 2.05 Å (4 O)", "moved_from_there_Å": 0.48, "initial-state_shift_in_r²SCAN_eV": 1.18, "of_which_the_change_from_the_perfect_film_eV": 0.91, "shift_with_the_hole_eV": {"r²SCAN": 0.83, "LAK": 0.86, "HSE06": 0.89}}, {"line": "Zn 2p of atom 69", "is": "the most changed metal within 4 Å", "neighbours": "O at 1.93, 1.98, 2.07 and 2.14 Å; nearest metal Ga at 3.06 Å", "from_the_defect_Å": 2.06, "in_the_perfect_film": "O at 1.92, 1.98, 2.01 and 2.06 Å; nearest metal Ga at 2.79 Å", "moved_from_there_Å": 0.46, "initial-state_shift_in_r²SCAN_eV": 0.94, "of_which_the_change_from_the_perfect_film_eV": 0.55, "shift_with_the_hole_eV": {"r²SCAN": 0.87, "LAK": 0.93, "HSE06": 0.96}}], "other_atoms_within_4_Å": {"columns": "the atom (and its neighbours), its distance from the defect in Å, its initial-state shift in r²SCAN, and the change in that from the perfect film, in eV", "rows": ["O 155 (Ga2Zn, was InGaZn) 1.69 0.63 0.69", "O 93 (Ga2Zn, was InGa2) 2.06 0.17 0.58", "Zn 68 (4 O) 2.07 -0.24 0.17", "Ga 46 (4 O) 2.07 -0.04 0.12", "Zn 60 (4 O, was 5 O) 2.32 0.05 0.04", "O 156 (InZn2, was InZn3) 2.36 -0.68 -0.06", "Ga 34 (4 O) 3.10 0.21 0.27", "O 91 (GaZn3) 3.14 0.41 0.14", "O 89 (In2Zn2) 3.18 0.61 0.04", "O 118 (InGa2) 3.28 0.06 0.11", "Ga 39 (4 O) 3.52 -0.59 0.08", "Zn 71 (5 O, was 4 O) 3.52 0.10 0.24", "Zn 64 (4 O) 3.54 0.02 -0.08", "O 100 (InGaZn2, was GaZn2) 3.55 0.31 0.28", "O 124 (InGaZn2) 3.60 0.12 -0.14", "O 135 (In2GaZn) 3.68 0.97 0.29", "O 78 (InGaZn) 3.76 -0.32 -0.04", "O 82 (GaZn2) 3.97 -0.51 0.07", "O 134 (InZn2, was In2Zn2) 3.97 0.04 0.01"]}, "initial-state_shifts_in_r²SCAN_of_the_cell's_95_O": {"mean_change_from_the_perfect_film_of_the_13_within_4_Å_eV": 0.22, "greatest_eV": {"here": 1.18, "at_the_same_sites_in_the_perfect_film": 0.96}, "number_over_+0.8_eV": {"here": 3, "at_the_same_sites_in_the_perfect_film": 1}}, "rough_addition_to_the_shifts_beside_the_defect_if_it_were_alone,_with_no_background_or_free_carriers,_as_a_point_charge_in_the_film's_calculated_static_permittivity_eV": 0.4, "mean_seconds_for_one_hole_on_16_vCPUs,_with_the_last_two_starting_from_r²SCAN's_orbitals": {"the start in PBEsol": 198, "r²SCAN": 293, "LAK": 319, "HSE06": 1745}, "run_times": ["r²SCAN ground state, with core levels and field gradients, in VASP, 2 runs (167 to 168 atoms): 713 to 1,011 s each on 16 vCPUs (AMD EPYC).", "single points with a core hole in r²SCAN, then LAK, then HSE06, in VASP, 2 runs (167 atoms): 2,485 to 2,628 s each on 16 vCPUs (Intel Xeon).", "LAK ground state, with core levels and field gradients, in VASP (167 atoms): 526 s on 16 vCPUs (AMD EPYC).", "HSE06 ground state, with core levels and field gradients, in VASP (167 atoms): 3,381 s on 16 vCPUs (Intel Xeon)."]}